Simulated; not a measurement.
{"formula": "MgHf2O5", "space_group": "Cmcm", "property": "point defect", "of": {"defect": "interstitial Hf"}, "method": {"name": "HSE06 supercell at one k-point, with the atoms held where r²SCAN left them after a search in PBEsol, and corrected for its size", "program": "VASP 6.6.1, with our DFT code for the band gap and the permittivities, and pydefect 0.10.1 for the correction", "known_error": "This sort of defect wasn't checked systematically, but donors' levels deeper than 0.1 eV were 0.3 eV from measured ones on average, and anion vacancies' 0.5 eV."}, "notes": ["Charges from +4 to 0 were calculated, in a supercell of 80 atoms whose images lie 10.3 Å apart. There, at one mean-value k-point, away from Γ, VASP relaxed 14 defect structures with PBEsol, and then, with r²SCAN, the best at each charge that the defect held. A relaxation stops, often at its first step in the second functional, once it is predicted to gain under 4 meV more in the first or 8 meV in the second, and that gain is counted. One that runs out of steps may have up to 50 meV left. The size correction (after Kumagai and Oba) uses a static permittivity of 11.0 to 13.0 by axis.", "VASP then ran HSE06 on six of the defect's structures and on the perfect cell, with the atoms held. Those are the states that were stable in r²SCAN or might become so, with any other spin that lay lowest in PBEsol but that neither of the two could hold, and the hybrid hasn't tested any other charge. The valence-band top is the perfect cell's highest level, moved by r²SCAN's step from its k-point to the true top, and the gap of 6.5 eV is HSE06's by our DFT code. These values leave out spin–orbit coupling, which hardly changes the ground state's gap.", "Where Hf has a partly filled d or f shell, its levels are less sure, since its structures and spins come from semilocal functionals, and a hybrid too can misplace such a shell.", "Each charge's spin was chosen at a k-point that splits degenerate levels, and in PBEsol unless another came close there, so a higher one may be the true one. Only its likeliest places were calculated, so a lower one may have been missed. Only the nearest neighbours are listed, so longer bonds may be left out.", "The remaining notes are on the crystal's structure and ground state.", "The gap in r²SCAN is typically 20 to 30% too narrow, by our tests."], "caution": "Some of these results are doubtful; see the notes after them.", "values": {"host_band_gap_eV": 6.45, "stable_charges": [4, 3, 2, 1, 0], "further_charges_may_be_stable": true, "transition_levels": [{"charges": "+4/+3", "above_valence_band_eV": 4.45, "below_conduction_band_eV": 2.01}, {"charges": "+3/+2", "above_valence_band_eV": 4.5, "below_conduction_band_eV": 1.95}, {"charges": "+2/+1", "above_valence_band_eV": 5.01, "below_conduction_band_eV": 1.44}, {"charges": "+1/0", "above_valence_band_eV": null, "below_conduction_band_eV": null}]}, "structure": {"cell": {"a": 3.953, "b": 10.297, "c": 10.407}, "sites": [["Mg", "4c", 0, 0.1854, 0.25], ["Hf", "8f", 0, 0.1369, 0.5684], ["O", "4c", 0, 0.7717, 0.25], ["O", "8f", 0, 0.0491, 0.1136], ["O", "8f", 0, 0.3063, 0.0672]], "relaxed_in": "r²SCAN", "starting_structure": "a guess, made by putting other elements into another crystal's structure, and relaxing or resizing it with learned potentials"}, "ground_state": {"method": "r²SCAN", "program": "our DFT code", "energy_above_hull_meV_per_atom": 42, "magnetic_order": "none"}, "notes_on_the_results": {"notes": ["As the Fermi level rises through the gap, the defect's charge goes from +4 to +3, then +2, then +1, then 0. (+4/+3) lies 4.45 eV above the valence-band top and 2.01 eV below the conduction-band bottom. (+3/+2) lies 4.50 eV above the valence-band top and 1.95 eV below the conduction-band bottom. (+2/+1) lies 5.01 eV above the valence-band top and 1.44 eV below the conduction-band bottom. (+1/0) isn't settled: at a charge of 0, a further electron may well be held like the one before it, but this method can't show by how much. It isn't known whether the defect can turn negative.", "Counting from the valence-band top, the study from r²SCAN's energies, in the same gap, has (+4/+3) at 4.35 eV; (+3/+2) at 4.41 eV; (+2/+1) at 4.88 eV; (+1/0) not settled.", "At a charge of +4, it has 6 O at 2.13 to 2.20 Å, and 2 O atoms have moved 0.7 Å towards it. At a charge of +3, with one unpaired electron and 62% of the atoms' spin on one Hf, it has 7 O at 2.17 to 2.41 Å. At a charge of +2, it has 7 O at 2.17 to 2.49 Å. At a charge of +1, with one unpaired electron and 73% of the atoms' spin on two Hf, it has 7 O at 2.09 to 2.54 Å.", "These further numbers aren't settled. By HSE06's own states, at +4, +3, +2, +1 and 0, (+1/0) lies 0.38 eV inside the conduction band.", "The charge +3 is stable by only 0.02 eV, which is within this method's error, so it may not be stable at all. HSE06 often makes so wide a gap too narrow, by a few tenths of an eV or, in the widest, by over 2 eV, so levels may lie further from one edge or both than is given, and one just inside the true gap may be missed."]}, "run_times": {"this_property": ["Our DFT code, r²SCAN single point (16 atoms, 48 k-points): 11 s on 4 vCPUs (AMD EPYC).", "Our DFT code, HSE06 single point with band energies (16 atoms, 24 k-points, bands at 2 k-points): 48 s on 16 vCPUs (AMD EPYC).", "Our DFT code, r²SCAN single point with band energies (16 atoms, 96 k-points, bands at 4 k-points): 11 s on 4 vCPUs (AMD EPYC).", "Our DFT code, r²SCAN DFPT Γ-point phonons, permittivity and Born charges with their ground state (16 atoms, 48 k-points, further k-points of its own for the field's response): 34 s on 16 vCPUs (AMD EPYC).", "pydefect, finite-size charge corrections, 18 runs: 2 to 3 s each on 4 vCPUs (AMD EPYC), summing to 47 s.", "Its runs, timed or not, include those on the perfect crystal, and the semilocal search for the defect's structures."]}}